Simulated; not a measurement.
{"formula": "Gd2Te4O11", "space_group": "C2/c", "property": "infrared spectrum", "method": {"name": "r²SCAN, from the harmonic vibrations at Γ and the Born charges, with those charges from Berry phases, and with the electronic permittivity in HSE06", "program": "dft", "known_error": "In our tests of r²SCAN on 200 measured infrared and Raman lines of 41 crystals, half of the frequencies were within 1.6% and nine in ten within 7%, soft ones worst, but no intensity was compared with a measurement; none of those tests was on a magnet."}, "notes": ["In our tests HSE06's electronic permittivity was 5% below the measured one in MnO, and 7 to 25% below PBEsol+U's in four oxides.", "By symmetry, the optical modes are 25Ag + 26Bg, seen in Raman spectra alone; and 24Au + 24Bu, seen in infrared spectra alone.", "Only a few kinds of bond are examined in naming a mode's motion, so it may also stretch others.", "The lines are at their harmonic, transverse frequencies. Stability away from Γ wasn't calculated. Intensities are areas, averaged over directions and for a mole of the formula as it's written. A relative one has the largest as 100, and is null where symmetry forbids the line. Brackets give the direction of the field that is absorbed. Only the main shares of the kinetic energy are given.", "The values leave out spin–orbit coupling.", "The remaining notes are on the crystal's structure and ground state.", "The gap in r²SCAN is typically 20 to 30% too narrow, by our tests.", "r²SCAN can choose the wrong magnetic order, or give one to a crystal that really has none."], "caution": "Some of these results are doubtful; see the notes after them.", "structure": {"cell": {"a": 12.508, "b": 5.176, "c": 16.238, "beta": 105.54}, "sites": [["Gd", "8f", 0.1184, 0.2477, 0.0369], ["Te", "8f", 0.1202, 0.2223, 0.6993], ["Te", "8f", 0.1298, 0.2196, 0.3738], ["O", "4e", 0, 0.6515, 0.25], ["O", "8f", 0.0244, 0.0854, 0.5976], ["O", "8f", 0.0716, 0.3866, 0.4546], ["O", "8f", 0.1462, 0.4462, 0.1683], ["O", "8f", 0.2076, 0.0428, 0.9453], ["O", "8f", 0.2472, 0.0658, 0.6267]], "relaxed_in": "r²SCAN", "starting_structure": "a measured one from the Crystallography Open Database"}, "values": {"infrared_active_lines": 48, "strongest_line_cm-1": 560, "its_intensity_km_per_mol": 1965, "total_intensity_km_per_mol": 14830, "highest_polar_longitudinal_frequency_cm-1": 817, "lines": [{"frequency_cm-1": 39, "symmetry": "Au (∥ b)", "relative_intensity": 0, "raman_active": false, "kinetic_energy": "Te 45%, Gd 39%, O 16%"}, {"frequency_cm-1": 39, "symmetry": "Bu (⊥ b)", "relative_intensity": 0, "raman_active": false, "kinetic_energy": "Te 42%, Gd 38%, O 20%"}, {"frequency_cm-1": 57, "symmetry": "Bg", "relative_intensity": null, "raman_active": true, "kinetic_energy": "Te 78%, O 17%", "motion": "shifts Te₂O₅ groups"}, {"frequency_cm-1": 59, "symmetry": "Au (∥ b)", "relative_intensity": 0, "raman_active": false, "kinetic_energy": "Gd 42%, Te 42%, O 16%"}, {"frequency_cm-1": 69, "symmetry": "Bu (⊥ b)", "relative_intensity": 19, "raman_active": false, "kinetic_energy": "Te 64%, Gd 20%, O 15%"}, {"frequency_cm-1": 78, "symmetry": "Bg", "relative_intensity": null, "raman_active": true, "kinetic_energy": "O 45%, Te 40%, Gd 15%"}, {"frequency_cm-1": 80, "symmetry": "Ag", "relative_intensity": null, "raman_active": true, "kinetic_energy": "Te 57%, O 23%, Gd 20%", "motion": "shifts Te₂O₅ groups"}, {"frequency_cm-1": 90, "symmetry": "Ag", "relative_intensity": null, "raman_active": true, "kinetic_energy": "Te 69%, O 17%"}, {"frequency_cm-1": 91, "symmetry": "Bg", "relative_intensity": null, "raman_active": true, "kinetic_energy": "Te 46%, Gd 38%, O 16%", "motion": "shifts Te₂O₅ groups"}, {"frequency_cm-1": 97, "symmetry": "Bg", "relative_intensity": null, "raman_active": true, "kinetic_energy": "Te 57%, Gd 26%, O 17%"}, {"frequency_cm-1": 101, "symmetry": "Ag", "relative_intensity": null, "raman_active": true, "kinetic_energy": "Te 39%, O 39%, Gd 22%"}, {"frequency_cm-1": 102, "symmetry": "Bu (⊥ b)", "relative_intensity": 15, "raman_active": false, "kinetic_energy": "Te 55%, O 39%"}, {"frequency_cm-1": 111, "symmetry": "Ag", "relative_intensity": null, "raman_active": true, "kinetic_energy": "Gd 41%, Te 38%, O 21%"}, {"frequency_cm-1": 115, "symmetry": "Bg", "relative_intensity": null, "raman_active": true, "kinetic_energy": "Te 47%, Gd 30%, O 23%"}, {"frequency_cm-1": 115, "symmetry": "Au (∥ b)", "relative_intensity": 0, "raman_active": false, "kinetic_energy": "Te 50%, O 31%, Gd 19%"}, {"frequency_cm-1": 116, "symmetry": "Bu (⊥ b)", "relative_intensity": 2, "raman_active": false, "kinetic_energy": "Te 53%, Gd 25%, O 22%"}, {"frequency_cm-1": 117, "symmetry": "Ag", "relative_intensity": null, "raman_active": true, "kinetic_energy": "Gd 42%, Te 38%, O 21%"}, {"frequency_cm-1": 122, "symmetry": "Au (∥ b)", "relative_intensity": 6, "raman_active": false, "kinetic_energy": "Te 56%, Gd 27%, O 17%"}, {"frequency_cm-1": 129, "symmetry": "Bg", "relative_intensity": null, "raman_active": true, "kinetic_energy": "Te 67%, Gd 22%"}, {"frequency_cm-1": 132, "symmetry": "Au (∥ b)", "relative_intensity": 2, "raman_active": false, "kinetic_energy": "Te 72%, O 15%"}, {"frequency_cm-1": 132, "symmetry": "Ag", "relative_intensity": null, "raman_active": true, "kinetic_energy": "Te 53%, Gd 36%"}, {"frequency_cm-1": 138, "symmetry": "Bg", "relative_intensity": null, "raman_active": true, "kinetic_energy": "O 49%, Te 35%, Gd 15%"}, {"frequency_cm-1": 148, "symmetry": "Bu (⊥ b)", "relative_intensity": 25, "raman_active": false, "kinetic_energy": "O 38%, Gd 33%, Te 29%"}, {"frequency_cm-1": 149, "symmetry": "Bg", "relative_intensity": null, "raman_active": true, "kinetic_energy": "Gd 55%, Te 26%, O 19%"}, {"frequency_cm-1": 152, "symmetry": "Ag", "relative_intensity": null, "raman_active": true, "kinetic_energy": "Te 58%, O 29%"}, {"frequency_cm-1": 156, "symmetry": "Au (∥ b)", "relative_intensity": 7, "raman_active": false, "kinetic_energy": "Gd 47%, Te 38%"}, {"frequency_cm-1": 158, "symmetry": "Ag", "relative_intensity": null, "raman_active": true, "kinetic_energy": "Gd 40%, Te 30%, O 30%"}, {"frequency_cm-1": 159, "symmetry": "Bu (⊥ b)", "relative_intensity": 19, "raman_active": false, "kinetic_energy": "Te 54%, O 28%, Gd 18%"}, {"frequency_cm-1": 164, "symmetry": "Bu (⊥ b)", "relative_intensity": 16, "raman_active": false, "kinetic_energy": "Gd 40%, O 34%, Te 26%"}, {"frequency_cm-1": 165, "symmetry": "Au (∥ b)", "relative_intensity": 7, "raman_active": false, "kinetic_energy": "O 52%, Te 27%, Gd 22%"}, {"frequency_cm-1": 168, "symmetry": "Ag", "relative_intensity": null, "raman_active": true, "kinetic_energy": "Gd 41%, Te 40%, O 19%"}, {"frequency_cm-1": 169, "symmetry": "Bg", "relative_intensity": null, "raman_active": true, "kinetic_energy": "Te 43%, Gd 35%, O 21%"}, {"frequency_cm-1": 175, "symmetry": "Bg", "relative_intensity": null, "raman_active": true, "kinetic_energy": "Gd 44%, Te 40%, O 16%"}, {"frequency_cm-1": 180, "symmetry": "Au (∥ b)", "relative_intensity": 0, "raman_active": false, "kinetic_energy": "Te 51%, O 43%"}, {"frequency_cm-1": 182, "symmetry": "Bu (⊥ b)", "relative_intensity": 18, "raman_active": false, "kinetic_energy": "O 41%, Te 35%, Gd 25%"}, {"frequency_cm-1": 186, "symmetry": "Au (∥ b)", "relative_intensity": 1, "raman_active": false, "kinetic_energy": "O 60%, Te 30%", "motion": "bends Te₂O₅ groups"}, {"frequency_cm-1": 186, "symmetry": "Ag", "relative_intensity": null, "raman_active": true, "kinetic_energy": "Te 61%, O 21%, Gd 18%"}, {"frequency_cm-1": 199, "symmetry": "Bu (⊥ b)", "relative_intensity": 5, "raman_active": false, "kinetic_energy": "O 77%, Te 20%"}, {"frequency_cm-1": 201, "symmetry": "Bg", "relative_intensity": null, "raman_active": true, "kinetic_energy": "O 76%, Te 21%", "motion": "bends Te₂O₅ groups"}, {"frequency_cm-1": 204, "symmetry": "Bu (⊥ b)", "relative_intensity": 4, "raman_active": false, "kinetic_energy": "O 68%, Te 18%"}, {"frequency_cm-1": 209, "symmetry": "Au (∥ b)", "relative_intensity": 2, "raman_active": false, "kinetic_energy": "O 57%, Te 23%, Gd 20%"}, {"frequency_cm-1": 219, "symmetry": "Ag", "relative_intensity": null, "raman_active": true, "kinetic_energy": "O 89%"}, {"frequency_cm-1": 227, "symmetry": "Bg", "relative_intensity": null, "raman_active": true, "kinetic_energy": "O 95%"}, {"frequency_cm-1": 231, "symmetry": "Au (∥ b)", "relative_intensity": 11, "raman_active": false, "kinetic_energy": "O 88%"}, {"frequency_cm-1": 233, "symmetry": "Ag", "relative_intensity": null, "raman_active": true, "kinetic_energy": "O 95%"}, {"frequency_cm-1": 233, "symmetry": "Bg", "relative_intensity": null, "raman_active": true, "kinetic_energy": "O 90%"}, {"frequency_cm-1": 246, "symmetry": "Bu (⊥ b)", "relative_intensity": 30, "raman_active": false, "kinetic_energy": "O 85%", "motion": "turns TeO₃ groups"}, {"frequency_cm-1": 252, "symmetry": "Ag", "relative_intensity": null, "raman_active": true, "kinetic_energy": "O 81%"}, {"frequency_cm-1": 260, "symmetry": "Au (∥ b)", "relative_intensity": 0, "raman_active": false, "kinetic_energy": "O 72%, Te 18%"}, {"frequency_cm-1": 281, "symmetry": "Bu (⊥ b)", "relative_intensity": 42, "raman_active": false, "kinetic_energy": "O 82%, Te 17%", "motion": "bends TeO₃ groups"}, {"frequency_cm-1": 282, "symmetry": "Bg", "relative_intensity": null, "raman_active": true, "kinetic_energy": "O 83%"}, {"frequency_cm-1": 287, "symmetry": "Ag", "relative_intensity": null, "raman_active": true, "kinetic_energy": "O 90%", "motion": "turns TeO₃ groups"}, {"frequency_cm-1": 289, "symmetry": "Au (∥ b)", "relative_intensity": 0, "raman_active": false, "kinetic_energy": "O 88%", "motion": "bends TeO₃ groups"}, {"frequency_cm-1": 293, "symmetry": "Bu (⊥ b)", "relative_intensity": 21, "raman_active": false, "kinetic_energy": "O 88%"}, {"frequency_cm-1": 300, "symmetry": "Ag", "relative_intensity": null, "raman_active": true, "kinetic_energy": "O 89%"}, {"frequency_cm-1": 305, "symmetry": "Bg", "relative_intensity": null, "raman_active": true, "kinetic_energy": "O 91%"}, {"frequency_cm-1": 310, "symmetry": "Bu (⊥ b)", "relative_intensity": 25, "raman_active": false, "kinetic_energy": "O 92%", "motion": "bends Te₂O₅ groups"}, {"frequency_cm-1": 313, "symmetry": "Au (∥ b)", "relative_intensity": 0, "raman_active": false, "kinetic_energy": "O 92%"}, {"frequency_cm-1": 313, "symmetry": "Bg", "relative_intensity": null, "raman_active": true, "kinetic_energy": "O 94%"}, {"frequency_cm-1": 343, "symmetry": "Bu (⊥ b)", "relative_intensity": 11, "raman_active": false, "kinetic_energy": "O 96%"}, {"frequency_cm-1": 359, "symmetry": "Au (∥ b)", "relative_intensity": 16, "raman_active": false, "kinetic_energy": "O 94%", "motion": "bends Te₂O₅ groups"}, {"frequency_cm-1": 361, "symmetry": "Au (∥ b)", "relative_intensity": 0, "raman_active": false, "kinetic_energy": "O 94%"}, {"frequency_cm-1": 361, "symmetry": "Ag", "relative_intensity": null, "raman_active": true, "kinetic_energy": "O 89%"}, {"frequency_cm-1": 365, "symmetry": "Ag", "relative_intensity": null, "raman_active": true, "kinetic_energy": "O 96%", "motion": "bends Te₂O₅ groups"}, {"frequency_cm-1": 365, "symmetry": "Bg", "relative_intensity": null, "raman_active": true, "kinetic_energy": "O 96%", "motion": "bends Te₂O₅ groups"}, {"frequency_cm-1": 365, "symmetry": "Bu (⊥ b)", "relative_intensity": 5, "raman_active": false, "kinetic_energy": "O 97%", "motion": "stretches Gd–O"}, {"frequency_cm-1": 379, "symmetry": "Au (∥ b)", "relative_intensity": 8, "raman_active": false, "kinetic_energy": "O 85%"}, {"frequency_cm-1": 380, "symmetry": "Ag", "relative_intensity": null, "raman_active": true, "kinetic_energy": "O 91%", "motion": "stretches Gd–O"}, {"frequency_cm-1": 384, "symmetry": "Bg", "relative_intensity": null, "raman_active": true, "kinetic_energy": "O 94%", "motion": "stretches Gd–O"}, {"frequency_cm-1": 404, "symmetry": "Ag", "relative_intensity": null, "raman_active": true, "kinetic_energy": "O 97%", "motion": "bends TeO₃ groups"}, {"frequency_cm-1": 406, "symmetry": "Bg", "relative_intensity": null, "raman_active": true, "kinetic_energy": "O 98%", "motion": "bends TeO₃ groups"}, {"frequency_cm-1": 407, "symmetry": "Bu (⊥ b)", "relative_intensity": 18, "raman_active": false, "kinetic_energy": "O 95%", "motion": "bends TeO₃ groups"}, {"frequency_cm-1": 413, "symmetry": "Au (∥ b)", "relative_intensity": 1, "raman_active": false, "kinetic_energy": "O 96%", "motion": "bends TeO₃ groups"}, {"frequency_cm-1": 427, "symmetry": "Bg", "relative_intensity": null, "raman_active": true, "kinetic_energy": "O 95%", "motion": "bends TeO₃ groups"}, {"frequency_cm-1": 428, "symmetry": "Ag", "relative_intensity": null, "raman_active": true, "kinetic_energy": "O 95%", "motion": "bends TeO₃ groups"}, {"frequency_cm-1": 456, "symmetry": "Bu (⊥ b)", "relative_intensity": 0, "raman_active": false, "kinetic_energy": "O 98%", "motion": "bends TeO₃ groups"}, {"frequency_cm-1": 456, "symmetry": "Au (∥ b)", "relative_intensity": 5, "raman_active": false, "kinetic_energy": "O 98%", "motion": "bends TeO₃ groups"}, {"frequency_cm-1": 560, "symmetry": "Bu (⊥ b)", "relative_intensity": 100, "raman_active": false, "kinetic_energy": "O 95%", "motion": "stretches Te–O antisymmetrically"}, {"frequency_cm-1": 587, "symmetry": "Bg", "relative_intensity": null, "raman_active": true, "kinetic_energy": "O 96%", "motion": "stretches Te–O antisymmetrically"}, {"frequency_cm-1": 614, "symmetry": "Bu (⊥ b)", "relative_intensity": 44, "raman_active": false, "kinetic_energy": "O 90%", "motion": "stretches Te–O"}, {"frequency_cm-1": 615, "symmetry": "Au (∥ b)", "relative_intensity": 84, "raman_active": false, "kinetic_energy": "O 90%", "motion": "stretches Te–O antisymmetrically"}, {"frequency_cm-1": 618, "symmetry": "Ag", "relative_intensity": null, "raman_active": true, "kinetic_energy": "O 92%", "motion": "stretches Te–O antisymmetrically"}, {"frequency_cm-1": 628, "symmetry": "Bg", "relative_intensity": null, "raman_active": true, "kinetic_energy": "O 92%", "motion": "stretches Te–O antisymmetrically"}, {"frequency_cm-1": 658, "symmetry": "Bu (⊥ b)", "relative_intensity": 45, "raman_active": false, "kinetic_energy": "O 90%", "motion": "stretches Te–O antisymmetrically"}, {"frequency_cm-1": 661, "symmetry": "Au (∥ b)", "relative_intensity": 27, "raman_active": false, "kinetic_energy": "O 89%", "motion": "stretches Te–O antisymmetrically"}, {"frequency_cm-1": 679, "symmetry": "Bg", "relative_intensity": null, "raman_active": true, "kinetic_energy": "O 89%", "motion": "stretches Te–O antisymmetrically"}, {"frequency_cm-1": 681, "symmetry": "Ag", "relative_intensity": null, "raman_active": true, "kinetic_energy": "O 90%", "motion": "stretches Te–O antisymmetrically"}, {"frequency_cm-1": 682, "symmetry": "Bu (⊥ b)", "relative_intensity": 31, "raman_active": false, "kinetic_energy": "O 91%", "motion": "stretches Te–O antisymmetrically"}, {"frequency_cm-1": 687, "symmetry": "Bg", "relative_intensity": null, "raman_active": true, "kinetic_energy": "O 90%", "motion": "stretches Te–O antisymmetrically"}, {"frequency_cm-1": 689, "symmetry": "Ag", "relative_intensity": null, "raman_active": true, "kinetic_energy": "O 89%", "motion": "stretches Te–O antisymmetrically"}, {"frequency_cm-1": 698, "symmetry": "Au (∥ b)", "relative_intensity": 6, "raman_active": false, "kinetic_energy": "O 91%", "motion": "stretches Te–O"}, {"frequency_cm-1": 739, "symmetry": "Bu (⊥ b)", "relative_intensity": 29, "raman_active": false, "kinetic_energy": "O 93%", "motion": "stretches Te–O"}, {"frequency_cm-1": 752, "symmetry": "Au (∥ b)", "relative_intensity": 32, "raman_active": false, "kinetic_energy": "O 92%", "motion": "stretches Te–O"}, {"frequency_cm-1": 753, "symmetry": "Ag", "relative_intensity": null, "raman_active": true, "kinetic_energy": "O 93%", "motion": "stretches Te–O symmetrically"}, {"frequency_cm-1": 768, "symmetry": "Bg", "relative_intensity": null, "raman_active": true, "kinetic_energy": "O 93%", "motion": "stretches Te–O"}, {"frequency_cm-1": 772, "symmetry": "Bu (⊥ b)", "relative_intensity": 4, "raman_active": false, "kinetic_energy": "O 92%", "motion": "stretches Te–O"}, {"frequency_cm-1": 781, "symmetry": "Au (∥ b)", "relative_intensity": 10, "raman_active": false, "kinetic_energy": "O 91%", "motion": "stretches Te–O"}, {"frequency_cm-1": 783, "symmetry": "Ag", "relative_intensity": null, "raman_active": true, "kinetic_energy": "O 92%", "motion": "stretches Te–O"}, {"frequency_cm-1": 787, "symmetry": "Bg", "relative_intensity": null, "raman_active": true, "kinetic_energy": "O 92%", "motion": "stretches Te–O"}]}, "ground_state": {"method": "r²SCAN", "program": "dft", "energy_above_hull_meV_per_atom": 0, "magnetic_order": "antiferromagnetic"}, "notes_on_the_results": {"notes": ["The second strongest line, at 615 cm⁻¹, is 84% as strong as the strongest, so a small error could make them change places.", "The Born charges, as means over directions and each element's atoms, are 4.39 for Gd, 3.95 for Te and −2.24 for O. A line's dipole needn't follow from the mean Born charges, since their principal values run from 2.60 to 6.20 for Te and from −5.13 to −1.06 for O."]}, "run_times": {"this_property": ["r²SCAN finite-difference Γ-point phonons with their ground state (34 atoms, 25 k-points, spin-polarised): 78 min on 16 vCPUs (Intel Xeon).", "r²SCAN single point with Berry-phase polarisation, 52 runs (34 atoms, 5×5×5 k-mesh, spin-polarised): 2.7 to 12 min each on 16 vCPUs (Intel Xeon), summing to 3.6 h.", "HSE06 single point (34 atoms, 9 k-points, spin-polarised): 2.0 min on 16 vCPUs (Intel Xeon).", "HSE06 DFPT permittivity and Born charges with their ground state (34 atoms, 9 k-points, further k-points of its own for the field's response, spin-polarised): 19 min on 32 vCPUs (Intel Xeon).", "Together these used 89 vCPU-hours."]}}